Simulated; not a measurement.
{"formula": "SbB2O4F", "space_group": "P3_2", "property": "electric field gradients and quadrupole couplings", "method": {"name": "r²SCAN", "program": "dft", "known_error": "In our tests on 74 crystals, 83 quadrupole couplings of various elements lay typically 10% from the measured ones, and within 25% four times in five, though small ones can be far off."}, "notes": ["The gradients are for atoms at rest. Vzz is the tensor's principal value of largest size. A coupling is the size of eQVzz/h, for the isotope's tabulated quadrupole moment Q (Stone, IAEA, INDC(NDS)-0833, 2021). A site's number counts its element's sites in the structure's order.", "Spin–orbit coupling is left out, which can move the gradients at and beside Sb. In our tests it moved some heavy elements' by next to nothing, and Bi's in Bi₂Se₃ by over half.", "The remaining notes are on the crystal's structure and ground state.", "The gap in r²SCAN is typically 20 to 30% too narrow, by our tests.", "With spin–orbit coupling a gap in r²SCAN is usually too narrow, so it needn't be nearer the real one than the gap without."], "caution": "Some of these results are doubtful; see the notes after them.", "structure": {"cell": {"a": 6.771, "c": 6.382}, "sites": [["Sb", "3a", 0.0338, 0.2754, 0], ["B", "3a", 0.0331, 0.3039, 0.4401], ["B", "3a", 0.5434, 0.3077, 0.993], ["O", "3a", 0.0711, 0.9003, 0.6349], ["O", "3a", 0.3132, 0.1435, 0.9247], ["O", "3a", 0.4546, 0.0521, 0.6129], ["O", "3a", 0.5547, 0.2884, 0.2202], ["F", "3a", 0.2252, 0.4737, 0.5441]], "relaxed_in": "r²SCAN", "starting_structure": "a guess, made by putting other elements into another crystal's structure, and relaxing or resizing it with learned potentials"}, "values": {"sites": {"Sb": {"Vzz_1e21_V_per_m2": -24.6, "asymmetry": 0.15, "Vzz_axis": "at 39° to its shortest bond (to O)", "isotope": "121Sb", "quadrupole_coupling_size_MHz": 323, "highest_NQR_line_MHz": 96.5}, "B1": {"Vzz_1e21_V_per_m2": -0.36, "asymmetry": 0.75, "isotope": "11B", "quadrupole_coupling_size_MHz": 0.353, "highest_NQR_line_MHz": 0.192}, "B2": {"Vzz_1e21_V_per_m2": 0.26, "asymmetry": 0.97, "isotope": "11B", "quadrupole_coupling_size_MHz": 0.258, "highest_NQR_line_MHz": 0.148}, "O1": {"Vzz_1e21_V_per_m2": -10.6, "asymmetry": 0.45, "isotope": "17O", "quadrupole_coupling_size_MHz": 6.54, "highest_NQR_line_MHz": 1.89}, "O2": {"Vzz_1e21_V_per_m2": 8.64, "asymmetry": 0.92, "isotope": "17O", "quadrupole_coupling_size_MHz": 5.35, "highest_NQR_line_MHz": 1.43}, "O3": {"Vzz_1e21_V_per_m2": -9.77, "asymmetry": 0.4, "isotope": "17O", "quadrupole_coupling_size_MHz": 6.05, "highest_NQR_line_MHz": 1.76}, "O4": {"Vzz_1e21_V_per_m2": -10.6, "asymmetry": 0.32, "isotope": "17O", "quadrupole_coupling_size_MHz": 6.59, "highest_NQR_line_MHz": 1.94}, "F": {"Vzz_1e21_V_per_m2": 14.5, "asymmetry": 0.17}}}, "ground_state": {"method": "r²SCAN", "program": "dft", "energy_above_hull_meV_per_atom": 8, "magnetic_order": "none"}, "notes_on_the_results": {"notes": ["Among the atoms of Sb, Vzz lies along 3 different directions.", "By Löwdin's projections, Sb's p orbital along the axis of Vzz holds 0.67 electrons, and the two across it 0.47 each on average. These counts move charge from anions to cations, so they compare only between sites with like neighbours, and to about 0.03 electron. In our tests an imbalance of under 0.2 electron followed the gradient poorly.", "Where the asymmetry is near 1, Vzz's sign and axis say little."]}, "run_times": {"this_property": ["r²SCAN single point with electric field gradients (24 atoms, 150 k-points): 8 s on 16 vCPUs (AMD EPYC).", "r²SCAN single point (24 atoms, 150 k-points): 10 s on 16 vCPUs (AMD EPYC).", "Together these used 4.8 vCPU-minutes."]}}